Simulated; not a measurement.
{"formula": "RhPtGa", "space_group": "Pnma", "property": "electric field gradients and quadrupole couplings", "method": {"name": "r²SCAN", "program": "dft", "known_error": "These runs use the DFT code's usual PAW data, as the ground state did."}, "notes": ["The gradients are for atoms at rest. Vzz is the tensor's principal value of largest size. A coupling is the size of eQVzz/h, for the isotope's tabulated quadrupole moment Q (Stone, IAEA, INDC(NDS)-0833, 2021).", "Spin–orbit coupling is left out, which can move the gradients at and beside Pt. In our tests it moved some heavy elements' by next to nothing, and Bi's in Bi₂Se₃ by over half.", "We haven't compared a gradient at Pt with measurement, so the known error doesn't cover it.", "The gradients are those of the magnetic state, whose order, uneven filling of the orbitals or slight distortion can give a site a gradient or an asymmetry that the structure's symmetry forbids. Where it makes a site's atoms differ, the largest is given. An NQR line leaves out the hyperfine field of that order, which would split it."], "caution": "Some of these results are doubtful; see the notes after them.", "values": {"sites": {"Rh": {"Vzz_1e21_V_per_m2": -2.55, "asymmetry": 0.21}, "Pt": {"Vzz_1e21_V_per_m2": 6.54, "asymmetry": 0.54, "Vzz_axis": "towards a neighbouring Ga"}, "Ga": {"Vzz_1e21_V_per_m2": 5.69, "asymmetry": 0.1, "isotope": "69Ga", "quadrupole_coupling_size_MHz": 23.5, "highest_NQR_line_MHz": 11.8}}}, "structure": {"cell": {"a": 5.44, "b": 4.054, "c": 7.778}, "sites": [["Rh", "4c", 0.0388, 0.25, 0.216], ["Pt", "4c", 0.1667, 0.25, 0.5682], ["Ga", "4c", 0.1893, 0.25, 0.8965]], "relaxed_in": "r²SCAN", "starting_structure": "a guess, made by putting other elements into another crystal's structure, and relaxing or resizing it with learned potentials"}, "ground_state": {"method": "r²SCAN", "program": "dft", "energy_above_hull_meV_per_atom": 0, "magnetic_order": "ferromagnetic"}, "notes_on_the_results": {"notes": ["By Löwdin's projections in the DFT code, Pt's d orbitals hold 8.98 electrons, and dxy + dx²−y² − (dxz + dyz)/2 − dz² is −0.01, with z along the axis of Vzz. These counts move charge from anions to cations, so they compare only between sites with like neighbours, and to about 0.03 electron. A positive imbalance makes Vzz more positive, but uneven p orbitals, which aren't counted, often outweigh it.", "The gradient at Pt is what is left of large parts that cancel.", "At Rh and Ga, a coarser mesh of k-points may change the gradient by up to a quarter, or by 0.04 × 10²¹ V/m² where it is small.", "The remaining notes are on the crystal's structure and ground state.", "DFT often gives a metal weak moments that the real one lacks, so this one's may not be real.", "Spin–orbit coupling takes the ground state's density of states at the Fermi level from 0.51 to 0.61 per eV per atom."]}, "run_times": {"this_property": ["r²SCAN single point with electric field gradients (12 atoms, 1,056 k-points, spin-polarised): 50 s on 16 vCPUs (Intel Xeon).", "r²SCAN single point with electric field gradients on a coarser k-mesh as a check (12 atoms, 540 k-points, spin-polarised): 3.7 min on 4 vCPUs (Intel Xeon).", "r²SCAN single point (12 atoms, 540 k-points, spin-polarised): 44 s on 16 vCPUs (AMD EPYC).", "Together these used 40 vCPU-minutes."]}}